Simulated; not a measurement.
{"formula": "Mg2GaCr3S8", "space_group": "R-3m", "property": "infrared spectrum", "method": {"name": "r²SCAN, from the harmonic vibrations at Γ and the Born charges, with those charges from Berry phases, and with the electronic permittivity in HSE06", "program": "dft", "known_error": "In our tests of r²SCAN on 200 measured infrared and Raman lines of 41 crystals, half of the frequencies were within 1.6% and nine in ten within 7%, soft ones worst, but no intensity was compared with a measurement; none of those tests was on a magnet."}, "notes": ["By symmetry, the optical modes are 4A1g + 5Eg, seen in Raman spectra alone; 6A2u + 8Eu, seen in infrared spectra alone; and 2A1u + A2g, seen in neither.", "Only a few kinds of bond are examined in naming a mode's motion, so it may also stretch others.", "The lines are at their harmonic, transverse frequencies. Stability away from Γ wasn't calculated. Intensities are areas, averaged over directions and for a mole of the formula as it's written. A relative one has the largest as 100, and is null where symmetry forbids the line. Brackets give the direction of the field that is absorbed. Only the main shares of the kinetic energy are given.", "The remaining notes are on the crystal's structure and ground state.", "r²SCAN can choose the wrong magnetic order, or give one to a crystal that really has none."], "caution": "Some of these results are doubtful; see the notes after them.", "structure": {"cell": {"a": 7.217, "c": 17.694}, "sites": [["Mg", "6c", 0, 0, 0.3756], ["Ga", "3a", 0, 0, 0], ["Cr", "9d", 0.5, 0, 0.5], ["S", "6c", 0, 0, 0.2378], ["S", "18h", 0.151, 0.849, 0.0887]], "relaxed_in": "r²SCAN", "starting_structure": "a calculated one from the Materials Project"}, "values": {"infrared_active_lines": 14, "strongest_line_cm-1": 306, "its_intensity_km_per_mol": 1321, "total_intensity_km_per_mol": 5178, "highest_polar_longitudinal_frequency_cm-1": 417, "lines": [{"frequency_cm-1": 105, "symmetry": "Eu (⊥ c)", "relative_intensity": 6, "raman_active": false, "kinetic_energy": "Ga 56%, S 22%, Cr 22%"}, {"frequency_cm-1": 130, "symmetry": "A1u", "relative_intensity": null, "raman_active": false, "kinetic_energy": "Cr 54%, S 46%"}, {"frequency_cm-1": 130, "symmetry": "A2u (∥ c)", "relative_intensity": 2, "raman_active": false, "kinetic_energy": "Ga 47%, Mg 23%, S 22%"}, {"frequency_cm-1": 151, "symmetry": "Eu (⊥ c)", "relative_intensity": 7, "raman_active": false, "kinetic_energy": "S 41%, Cr 34%, Mg 23%"}, {"frequency_cm-1": 177, "symmetry": "Eg", "relative_intensity": null, "raman_active": true, "kinetic_energy": "S 66%, Mg 34%"}, {"frequency_cm-1": 179, "symmetry": "Eu (⊥ c)", "relative_intensity": 2, "raman_active": false, "kinetic_energy": "Cr 50%, S 30%"}, {"frequency_cm-1": 185, "symmetry": "A1g", "relative_intensity": null, "raman_active": true, "kinetic_energy": "Mg 53%, S 47%"}, {"frequency_cm-1": 207, "symmetry": "Eg", "relative_intensity": null, "raman_active": true, "kinetic_energy": "S 85%, Mg 15%"}, {"frequency_cm-1": 232, "symmetry": "A2g", "relative_intensity": null, "raman_active": false, "kinetic_energy": "S 100%", "motion": "stretches Cr–S"}, {"frequency_cm-1": 241, "symmetry": "Eg", "relative_intensity": null, "raman_active": true, "kinetic_energy": "S 99%", "motion": "stretches Cr–S"}, {"frequency_cm-1": 242, "symmetry": "A2u (∥ c)", "relative_intensity": 65, "raman_active": false, "kinetic_energy": "S 49%, Ga 37%"}, {"frequency_cm-1": 257, "symmetry": "Eu (⊥ c)", "relative_intensity": 4, "raman_active": false, "kinetic_energy": "S 66%, Cr 19%"}, {"frequency_cm-1": 287, "symmetry": "A1g", "relative_intensity": null, "raman_active": true, "kinetic_energy": "S 93%"}, {"frequency_cm-1": 290, "symmetry": "Eu (⊥ c)", "relative_intensity": 14, "raman_active": false, "kinetic_energy": "S 65%, Cr 34%", "motion": "stretches Cr–S"}, {"frequency_cm-1": 290, "symmetry": "Eg", "relative_intensity": null, "raman_active": true, "kinetic_energy": "S 91%", "motion": "stretches Cr–S"}, {"frequency_cm-1": 297, "symmetry": "A1u", "relative_intensity": null, "raman_active": false, "kinetic_energy": "S 54%, Cr 46%", "motion": "stretches Cr–S"}, {"frequency_cm-1": 301, "symmetry": "A2u (∥ c)", "relative_intensity": 8, "raman_active": false, "kinetic_energy": "Cr 61%, Mg 34%"}, {"frequency_cm-1": 306, "symmetry": "Eu (⊥ c)", "relative_intensity": 100, "raman_active": false, "kinetic_energy": "S 54%, Cr 45%", "motion": "stretches Cr–S"}, {"frequency_cm-1": 311, "symmetry": "Eu (⊥ c)", "relative_intensity": 37, "raman_active": false, "kinetic_energy": "Cr 55%, Mg 33%", "motion": "stretches Cr–S"}, {"frequency_cm-1": 312, "symmetry": "A2u (∥ c)", "relative_intensity": 9, "raman_active": false, "kinetic_energy": "Cr 72%, S 23%", "motion": "stretches Cr–S"}, {"frequency_cm-1": 363, "symmetry": "A2u (∥ c)", "relative_intensity": 8, "raman_active": false, "kinetic_energy": "S 84%", "motion": "stretches Cr–S"}, {"frequency_cm-1": 374, "symmetry": "A1g", "relative_intensity": null, "raman_active": true, "kinetic_energy": "S 71%, Mg 29%", "motion": "stretches Mg–S"}, {"frequency_cm-1": 377, "symmetry": "Eg", "relative_intensity": null, "raman_active": true, "kinetic_energy": "S 59%, Mg 41%", "motion": "stretches Mg–S"}, {"frequency_cm-1": 378, "symmetry": "Eu (⊥ c)", "relative_intensity": 90, "raman_active": false, "kinetic_energy": "S 63%, Mg 24%", "motion": "stretches Mg–S and Cr–S"}, {"frequency_cm-1": 381, "symmetry": "A2u (∥ c)", "relative_intensity": 42, "raman_active": false, "kinetic_energy": "S 71%, Mg 17%", "motion": "stretches Mg–S and Cr–S"}, {"frequency_cm-1": 387, "symmetry": "A1g", "relative_intensity": null, "raman_active": true, "kinetic_energy": "S 89%", "motion": "stretches Mg–S"}]}, "ground_state": {"method": "r²SCAN", "program": "dft", "energy_above_hull_meV_per_atom": 28, "magnetic_order": "antiferromagnetic"}, "notes_on_the_results": {"notes": ["Those differ slightly, which adds to the error of any difference between the runs, and can by itself fail a check.", "The field's k-mesh was a little too coarse. So HSE06's response is corrected by half of the change that PBEsol+U shows from that mesh to a converged one, since HSE06's electronic permittivity changed by about that share in our tests. Uncorrected, the mean electronic permittivity is 6.39. In our tests HSE06's electronic permittivity was 5% below the measured one in MnO, and 7 to 25% below PBEsol+U's in four oxides.", "The second strongest line, at 378 cm⁻¹, is 90% as strong as the strongest, so a small error could make them change places.", "The Born charges, as means over directions and each element's atoms, are 2.26 for Mg, 3.34 for Ga, 2.19 for Cr and −1.80 for S. A line's dipole needn't follow from the mean Born charges, since their principal values run from 2.42 to 5.18 for Ga and from 1.25 to 3.72 for Cr.", "The remaining notes are on the crystal's structure and ground state.", "Without a U, the gap in r²SCAN of a compound with moments on an open d shell can be several times too narrow."]}, "run_times": {"this_property": ["r²SCAN finite-difference Γ-point phonons with their ground state (28 atoms, 32 k-points, spin-polarised): 5.6 min on 16 vCPUs (AMD EPYC).", "r²SCAN single point with Berry-phase polarisation, 12 runs (28 atoms, 4×4×4 k-mesh, spin-polarised): 16 to 50 s each on 16 vCPUs, summing to 7.0 min.", "HSE06 single point (28 atoms, 16 k-points, spin-polarised): 82 s on 16 vCPUs (Intel Xeon).", "HSE06 DFPT permittivity and Born charges with their ground state (28 atoms, 16 k-points, spin-polarised): 22 min on 32 vCPUs (Intel Xeon).", "PBEsol+U single point (28 atoms, 25 k-points, spin-polarised): 22 s on 4 vCPUs (Intel Xeon Platinum 8259CL).", "PBEsol+U single point (28 atoms, 108 k-points, spin-polarised): 12 s on 16 vCPUs (AMD EPYC).", "PBEsol+U single point with band energies, 2 runs (28 atoms, 108 k-points, spin-polarised): 11 s (bands at 3 k-points) and 23 s (bands at 26 k-points) on 16 vCPUs (AMD EPYC).", "PBEsol+U DFPT permittivity and Born charges with their ground state (28 atoms, 16 k-points, spin-polarised): 1.7 min on 16 vCPUs (AMD EPYC).", "PBEsol+U DFPT permittivity and Born charges with their ground state (28 atoms, 32 k-points, further k-points of its own for the field's response, spin-polarised): 61 s on 16 vCPUs (AMD EPYC).", "Together these used 17 vCPU-hours."]}}